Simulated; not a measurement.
{"formula": "Ti5NbSn3", "space_group": "P6_3/mcm", "property": "electric field gradients and quadrupole couplings", "method": {"name": "r²SCAN", "program": "dft", "known_error": "In our tests on 74 crystals, none a known magnet or with a U, 83 quadrupole couplings lay typically 10% from the measured ones, but small ones can be far off, and in four salts with nearly degenerate d orbitals Fe's Mössbauer splittings were mostly 1.6 to 3 times too large."}, "notes": ["The gradients are for atoms at rest. Vzz is the tensor's principal value of largest size. A coupling is the size of eQVzz/h, for the isotope's tabulated quadrupole moment Q (Stone, IAEA, INDC(NDS)-0833, 2021). A site's number counts its element's sites in the structure's order.", "Spin–orbit coupling is left out, which can move the gradients at and beside Sn. In our tests it moved some heavy elements' by next to nothing, and Bi's in Bi₂Se₃ by over half.", "The remaining notes are on the crystal's structure and ground state.", "r²SCAN can give a metal moments that are too large, or that the real one lacks, and can choose the wrong order."], "caution": "Some of these results are doubtful; see the notes after them.", "values": {"sites": {"Ti1": {"Vzz_1e21_V_per_m2": -0.85, "asymmetry": 0.0, "isotope": "49Ti", "quadrupole_coupling_size_MHz": 5.09, "highest_NQR_line_MHz": 1.09}, "Ti2": {"Vzz_1e21_V_per_m2": 3.76, "asymmetry": 0.16, "isotope": "49Ti", "quadrupole_coupling_size_MHz": 22.5, "highest_NQR_line_MHz": 4.8}, "Nb": {"Vzz_1e21_V_per_m2": -5.28, "asymmetry": 0.0, "Vzz_axis": "along c (towards a neighbouring Nb)", "isotope": "93Nb", "quadrupole_coupling_size_MHz": 40.9, "highest_NQR_line_MHz": 6.81}, "Sn": {"Vzz_1e21_V_per_m2": 3.32, "asymmetry": 0.23}}}, "structure": {"cell": {"a": 8.23, "c": 5.627}, "sites": [["Ti", "4d", "1/3", "2/3", 0], ["Ti", "6g", 0.3307, 0, 0.25], ["Nb", "2b", 0, 0, 0], ["Sn", "6g", 0.6637, 0, 0.25]], "relaxed_in": "r²SCAN", "starting_structure": "a calculated one from the Alexandria database"}, "ground_state": {"method": "r²SCAN", "program": "dft", "energy_above_hull_meV_per_atom": 26, "magnetic_order": "antiferromagnetic"}, "notes_on_the_results": {"notes": ["By Löwdin's projections, Nb's d orbitals hold 4.46 electrons, and dxy + dx²−y² − (dxz + dyz)/2 − dz² is −0.19, with z along the axis of Vzz. These counts move charge from anions to cations, so they compare only between sites with like neighbours, and to about 0.03 electron. A positive imbalance makes Vzz more positive, but uneven p orbitals, which aren't counted, often outweigh it.", "At Ti1, Ti2 and Sn, a coarser mesh of k-points may change the gradient by up to a quarter, or by 0.04 × 10²¹ V/m² where it is small.", "The gradients are those of the magnetic state, whose order, uneven filling of the orbitals or slight distortion can give a site a gradient or an asymmetry that the structure's symmetry forbids. Where it makes a site's atoms differ, the largest is given. Vzz runs from +3.35 to +3.76 at Ti2 and from +2.57 to +3.32 at Sn. An NQR line leaves out the hyperfine field of that order, which would split it.", "The remaining notes are on the crystal's structure and ground state.", "In its magnetic order, a distortion shifts atoms by up to 0.02 Å, which is averaged out in the structure that is given."]}, "run_times": {"this_property": ["r²SCAN single point with electric field gradients, 2 runs (36 atoms, spin-polarised): 65 s (100 k-points) and 3.5 min (245 k-points) on 16 vCPUs.", "r²SCAN single point (36 atoms, 180 k-points, spin-polarised): 3.4 min on 16 vCPUs (Intel Xeon).", "Together these used 2.1 vCPU-hours."]}}